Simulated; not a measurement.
{"formula": "BaAu2GaSi", "space_group": "P4/nmm", "property": "orbital make-up of the electronic states", "method": {"name": "r²SCAN, with Löwdin's projections of the states", "program": "our DFT code", "known_error": "In our tests on 61 crystals, our DFT code and VASP agreed within 0.05 eV on a centre and 1 point on a share nine times in ten, but another choice of orbitals often changes a share by 10 to 60% of itself, and typically moves a centre by 0.1 eV, or by 0.3 for an early metal's d and 0.7 for a metal's p."}, "notes": ["Our DFT code projects the states on free atoms' orbitals, made orthogonal by Löwdin's method, and our own script averages over energy, so counts and shares are approximate.", "A shell's centre is the mean energy of the middle 80% of its filled states, over all its element's atoms, and its marks are the means around their 10% and 90% points. Its count includes its share of the bonds, so a formally empty shell has one too.", "Energies are from the Fermi level, and states are counted down to −12 eV, or −17 for Ba 5p, Ga 4s, Ga 4p and Si 3p. A shell may have gaps between its marks, so its centre is a mean and needn't be a level. Weight in a distant band can pull a mark far out, and the centre too.", "Densities of states are of both spins, and are converged to about 5%, except beside narrow peaks and in dips. Those at the Fermi level are averaged over about 0.1 eV, so beside a steep edge they take in its tail.", "The rest of the states lies in shells that aren't named, such as most elements' outer s, or in no orbital, as between the atoms. Most metals' empty p shells aren't projected on, so their neighbours' counts and shares take in part of that weight.", "The empty d shell of Ba is projected on for the shares, and not for the counts.", "The d shell of Ba is wide enough to take in part of the neighbours' states, so its weight at the Fermi level can be too high.", "These states are calculated without spin–orbit coupling, which would split Au 5d and Ba 5p."], "structure": {"origin_choice": 2, "cell": {"a": 4.562, "c": 10.53}, "sites": [["Ba", "2c", 0.25, 0.25, 0.2475], ["Au", "2a", 0.75, 0.25, 0], ["Au", "2c", 0.25, 0.25, 0.6337], ["Ga", "2b", 0.75, 0.25, 0.5], ["Si", "2c", 0.25, 0.25, 0.8767]], "relaxed_in": "r²SCAN", "starting_structure": "a calculated one from the Open Quantum Materials Database"}, "values": {"filled_shells": {"Ba 5p": {"electrons_per_atom": 6.0, "centre_eV": -13.25, "lower_mark_eV": -13.4, "upper_mark_eV": -11.8}, "Au 5d": {"electrons_per_atom": 9.6, "centre_eV": -5.05, "lower_mark_eV": -6.2, "upper_mark_eV": -3.7}, "Ga 4s": {"electrons_per_atom": 1.4, "centre_eV": -5.97, "lower_mark_eV": -8.6, "upper_mark_eV": -1.7}, "Ga 4p": {"electrons_per_atom": 2.4, "centre_eV": -2.93, "lower_mark_eV": -8.0, "upper_mark_eV": -0.3}, "Si 3p": {"electrons_per_atom": 3.3, "centre_eV": -3.07, "lower_mark_eV": -6.4, "upper_mark_eV": -0.4}}, "states_at_the_fermi_level_per_eV_per_atom": 0.46, "mean_states_per_eV_per_atom_in_ranges_from_the_fermi_level": {"−1.5 to 0 eV": 0.45, "−0.3 to 0 eV": 0.49, "0 to 0.3 eV": 0.43, "0 to 1.5 eV": 0.35}, "shares_at_the_fermi_level_percent": {"Si 3p": 26, "Ga 4p": 24, "Ba 5d": 24, "Au 5d": 11, "Ga 4s": 2, "the rest": 13}, "states_at_the_fermi_level_per_eV_per_atom_of_its_element": {"Ba 5d": 0.55, "Au 5d": 0.13, "Ga 4s": 0.058, "Ga 4p": 0.57, "Si 3p": 0.61}}, "ground_state": {"method": "r²SCAN", "program": "our DFT code", "energy_above_hull_meV_per_atom": 21, "magnetic_order": "none"}, "notes_on_the_results": {"notes": ["Within 1.5 eV of the Fermi level the density of states, per eV and atom and averaged over about 0.1 eV, is highest (0.71) at −0.50 eV. It stays above half of that from −0.97 to +0.68 eV. Within 1.5 eV of the Fermi level it is lowest (0.22) at +1.45 eV."]}, "run_times": {"this_property": ["Our DFT code, r²SCAN single point with density of states, 2 runs (10 atoms, 256 k-points, 1,575-point k-mesh for the density of states): 19 to 21 s each on 16 vCPUs (AMD EPYC).", "Of these, the runs added for the analysis of the shells (methods run: r²SCAN) used 5.1 vCPU-minutes.", "Of these, the runs added for the analysis of the Fermi level (methods run: r²SCAN) used 5.6 vCPU-minutes.", "A calculation may also rest on runs that weren't added for it."]}}